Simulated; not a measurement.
{"formula": "NaInTe2", "space_group": "I4/mcm", "property": "the gap in a hybrid made for molecules, with unscreened exchange at long range", "method": {"name": "a long-range corrected hybrid, starting from the crystal as relaxed in r²SCAN+rVV10", "program": "dft", "settings": {"hybrid": "LC-wPBE"}, "run_in": "LC-ωPBE", "as_run": ["The DFT code calculated the crystal as relaxed in r²SCAN+rVV10, with no atom moved, in LC-ωPBE, which has no exact exchange at short range and 100% at long range, on PBE."], "in_general": "CAM-B3LYP (Yanai et al., 2004) and LC-ωPBE (Vydrov and Scuseria, 2006) lack a crystal's screening. Spin–orbit coupling and zero-point motion are left out. Allowing for those, in our tests CAM-B3LYP's gaps were 1 to 3 eV too wide in semiconductors and main-group oxides, and LC-ωPBE's 4 to 5, reaching 5 and 7 with partly filled d shells. CAM-B3LYP was within about 1 eV in alkali halides and alkaline-earth fluorides. The DFT code gives the levels and the moments. Our own scripts find the band edges, taking levels between the k-mesh's points from a like hybrid of shorter range.", "caveats": ["Spin–orbit coupling, which is left out, may narrow this gap. In our tests on 257 tellurides, pooled over methods from PBE and r²SCAN to hybrids and G₀W₀, it took 0.2 eV off the gap in the median, and up to 0.6."]}, "notes": ["The DFT code calculated the crystal as relaxed in r²SCAN+rVV10, with no atom moved, in LC-ωPBE, which has no exact exchange at short range and 100% at long range, on PBE."], "structure": {"cell": {"a": 8.279, "c": 7.198}, "sites": [["Na", "4a", 0, 0, 0.25], ["In", "4b", 0, 0.5, 0.25], ["Te", "8h", 0.1855, 0.6855, 0]], "relaxed_in": "r²SCAN+rVV10", "starting_structure": "a measured one from the Crystallography Open Database"}, "values": {"band_gap_by_LC-ωPBE_in_eV": 5.63}, "notes_on_the_results": {"notes": ["Band gap (LC-ωPBE): 5.63 eV, indirect, from a point near k = (0.19, 0.19, 0) to the zone-boundary point k = (1, 0, 0). The least direct gap is 5.94 eV, at the zone-boundary point k = (1, 0, 0). Spin–orbit coupling, which is left out, may narrow this gap. In our tests on 257 tellurides, pooled over methods from PBE and r²SCAN to hybrids and G₀W₀, it took 0.2 eV off the gap in the median, and up to 0.6. r²SCAN+rVV10's own gap is 0.96 eV, and its least direct gap is 1.11 eV. Here k is in the reciprocal axes of the conventional cell."]}, "run_times": {"this_calculation": ["LC-ωPBE single point (8 atoms, 4×4×4 k-mesh): 1.8 min on 16 vCPUs (AMD EPYC).", "The DFT code, double-range-separated hybrid single point with band energies (8 atoms, 4×4×4 k-mesh, bands at 4 k-points): 3.0 min on 16 vCPUs (AMD EPYC).", "Together these used 78 vCPU-minutes."]}}